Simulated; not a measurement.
{"property": "core-level binding energies and their shifts (XPS)", "surface": "α-cristobalite SiO₂(101) with 4.9 single silanols per nm²", "species": "What this step leaves on the surface.", "step": "Surface group's replacement, on α-cristobalite SiO₂(101) with 4.9 single silanols per nm²: aniline replaces a surface OH with NHPh, releasing H₂O", "equation": "OH* + aniline → NHPh* + H₂O", "notation": "A star marks what is bound to the surface.", "molecules": ["aniline", "H₂O, water"], "structure_from": "r²SCAN+rVV10 in our DFT code relaxed it, after a search with a learned potential. In that functional the step's energy is +0.17 eV, where a negative one is downhill. That doesn't show that the step occurs, and the product may have lower forms.", "series": ["Core levels after a step on several surfaces: aniline replaces a surface OH with NHPh, releasing H₂O, changing the surface", "Core levels after a step on α-cristobalite SiO₂(101) with 4.9 single silanols per nm²: HY replaces a surface OH with Y, releasing H₂O, changing the molecule HY"], "slab": "The slab was cut from the bulk crystal, with two sheets of tetrahedra. Its lowest layers are held at the bulk's places, and their cut bonds are capped with H. Its top was annealed with the learned potential PET-MAD-S 1.6, and r²SCAN+rVV10 then chose among several forms. Here its cell has 63 O, 32 Si, 21 H, N and 6 C in all, on 1.63 nm², which makes 0.61 of the added species per nm².", "definition": "A binding energy is the energy that takes one electron out of that atom's core shell, with the other electrons relaxed and the nuclei held, as in the main line of an X-ray photoelectron spectrum (XPS). It counts from the clean face's vacuum level, with the substrate's own lines held where they are on the clean face, as spectra are aligned in practice. A measured spectrum counts from the sample's Fermi level, and so lies several eV lower, so it's the distances between the lines here, the substrate's included, that compare with one. A shift is this line less the other, so that a positive one is a higher binding energy. Its initial-state part is the change in the depth of the shell's Kohn–Sham level without a hole, and its final-state part is the rest, which is negative where the hole is better screened. Satellites, multiplets and vibrations are left out.", "method": "Plane-wave PAW DFT in VASP 6.6.1, in r²SCAN, HSE06 and PBEsol, all on that one structure, with a cutoff of 450 eV, real-space projectors, Gaussian smearing of 0.05 eV, the Γ point, and the Coulomb kernel cut off across the vacuum. The PAW files are O, Si_GW, H, N_GW and C. Each energy is the difference of two self-consistent total energies, with and without the hole (ΔSCF). The hole is spherical and has no spin, and the rest of the core is frozen. The runs have no spin. The electron leaves the slab. Our own classical correction turns the thin slab, with a hole in every cell, into a thick solid with one hole. It treats the hole as a charge in a layered dielectric (after Komsa and Pasquarello, Phys. Rev. Lett. 110, 095505, 2013), whose permittivity is the slab's own answer to a field in r²SCAN. With a hole the bands' fillings are held, with few or no empty bands, so VASP's warnings of too few bands and of their order are expected. The energy is minimised until a step gains under 3 meV, or for at most 16 steps (twice, if those still gain over 30), in PBEsol from the ground state's orbitals, and then in each other functional from the last one's. That aims at the state which grows out of the ground state, though where the hole pulls an empty level down, electrons can drift into it. Charges are Bader's, from critic2, and count the hole's own. They're only a rough guide to a shift, since a hole makes its atom's basin swell, and the border between two atoms of one element moves easily. So a species' gain of Bader electrons overstates what the hole draws from the slab, most of all where its atom is bonded to the surface. A bond here is a distance within about 0.4 Å of the sum of two covalent radii.", "scale": "The calculation gives only differences, so each functional is made to match one measured line of each element, which no shift depends on: N 1s at 405.52 eV in NH3 gas (as given by Jana and Herbert, 2023); C 1s at 290.84 eV in CH4 gas (as given by Wang and Chong, 2025); Si 2p3/2 at 107.1 eV in SiH4 gas (our estimate from the 107.3 eV that Ozaki et al., 2016 give for Si 2p, which we take for the doublet's centre); O 1s at 539.9 eV in H2O gas (as given by Ozaki et al., 2016).", "known_errors": "Our lab check was on OH, water and small molecules on oxides, half of them on TiO₂. r²SCAN missed 14 measured shifts between two lines of one element in one sample by 0.30 eV on average, or 11% of their mean size (HSE06 by 0.31 eV and PBEsol by 0.29 eV), and by 1.1 at most, and had the right sign in 14 of the 14 of 0.2 eV or more. It missed 4 distances between lines of unlike elements by 0.34 eV on average, or 0.16% (HSE06 by 0.26 eV and PBEsol by 0.53 eV), and by 0.5 at most. That met our own marks. It had no case like this one, with such a species on this sort of substrate, so these values' errors may be larger. On the molecules by which we chose the PAW files, r²SCAN's shifts differed on average from those of all-electron PySCF, whose whole core relaxes, by 0.04 eV for N (1%; 8 molecules; 0.02 eV in the final-state part alone), 0.05 eV for C (1%; 10 molecules; 0.03 eV in the final-state part alone), 0.18 eV for Si (7%; 6 molecules; 0.11 eV in the final-state part alone) and 0.03 eV for O (2%; 8 molecules; 0.05 eV in the final-state part alone). In tests on a few insulators and semiconductors, a line moved by 0.03 eV on average and 0.16 at most with the holes twice as far apart, at the same coverage (21 holes, in PBEsol); by 0.03 eV on average and 0.10 at most with a thicker slab (9 holes, in PBEsol); by 0.01 eV on average and 0.08 at most with a finer k-mesh (15 holes, in PBEsol); by 0.03 eV on average and 0.13 at most with a cutoff of 600 eV and exact projectors (9 holes, in r²SCAN). Between our thin slabs of one compound, the distance of the substrate's own lines from each other varies by up to about 0.4 eV (0.7 in SrTiO₃). No shift of a surface species from a free molecule was checked against measurements, and such a one also has the error of the face's vacuum level. The lines are for this coverage, and include the field of the species in the other cells. In three PBEsol tests outside metals, a quarter of the coverage moved a line by 0.14 to 0.37 eV, or 14 to 27% of the species' change to the vacuum level. A line also depends on its structure: bonds 0.02 Å shorter moved one molecule's Hf 4f by 0.22 eV.", "substrate": {"about": "Its own lines are of a hole on one atom near the clean slab's middle, which is only 4 Å under its outermost atoms, moved by their initial-state shifts to the mean of that element's atoms there.", "binding_energy_eV": {"Si 2p3/2": {"r²SCAN": 108.64, "HSE06": 108.69, "PBEsol": 108.4}, "O 1s": {"r²SCAN": 537.97, "HSE06": 537.95, "PBEsol": 537.94}}, "electronic_permittivity_in_the_slab's_middle_in_r²SCAN": 2.2, "change_of_the_vacuum_level_from_the_clean_face's_in_r²SCAN_eV": -0.27}, "lines": [{"line": "N 1s", "atom": "N1", "which_is": "N in C6H6N, bonded to H and C, and to Si of the surface", "atoms_like_it_with_itself": 1, "bond_lengths_ang": {"H": [1.01], "C": [1.39], "surface Si": [1.71]}, "height_over_the_clean_face's_outermost_heavy_atom_ang": 0.1, "binding_energy_eV": {"r²SCAN": 404.35, "HSE06": 404.38, "PBEsol": 404.39}, "shifts": [{"from": "free aniline's N bonded to 2 H and C", "eV": {"r²SCAN": -0.93, "HSE06": -0.9, "PBEsol": -0.92}, "initial-state_part_in_r²SCAN_eV": 0.33, "final-state_part_in_r²SCAN_eV": -1.26}], "in_r²SCAN": {"bader_charge_without_and_with_the_hole_e": [-1.64, -1.41], "species'_gain_of_bader_electrons_with_the_hole": 0.17, "correction_for_the_hole's_images_already_included_eV": 2.13}}, {"line": "C 1s", "atom": "C2", "which_is": "C in C6H6N, bonded to N and 2 C", "atoms_like_it_with_itself": 1, "bond_lengths_ang": {"N": [1.39], "C": [1.4, 1.4]}, "height_over_the_clean_face's_outermost_heavy_atom_ang": 1.1, "binding_energy_eV": {"r²SCAN": 291.42, "HSE06": 291.52, "PBEsol": 291.44}, "shifts": [{"from": "free aniline's C bonded to N and 2 C", "eV": {"r²SCAN": 0.08, "HSE06": 0.11, "PBEsol": 0.04}, "initial-state_part_in_r²SCAN_eV": 0.87, "final-state_part_in_r²SCAN_eV": -0.79}], "in_r²SCAN": {"bader_charge_without_and_with_the_hole_e": [0.4, -0.82], "species'_gain_of_bader_electrons_with_the_hole": 0.11, "correction_for_the_hole's_images_already_included_eV": 2.24}}, {"line": "C 1s", "atom": "C3", "which_is": "C in C6H6N, bonded to H and 2 C", "atoms_like_it_with_itself": 5, "bond_lengths_ang": {"H": [1.09], "C": [1.39, 1.4]}, "height_over_the_clean_face's_outermost_heavy_atom_ang": 1.4, "binding_energy_eV": {"r²SCAN": 289.9, "HSE06": 289.96, "PBEsol": 289.95}, "shifts": [{"from": "free aniline's C bonded to H and 2 C (the mean of 2 such atoms, at 289.86 eV in r²SCAN)", "eV": {"r²SCAN": 0.04, "HSE06": 0.05, "PBEsol": 0.0}, "initial-state_part_in_r²SCAN_eV": 0.8, "final-state_part_in_r²SCAN_eV": -0.76}], "in_r²SCAN": {"bader_charge_without_and_with_the_hole_e": [0.03, -1.25], "species'_gain_of_bader_electrons_with_the_hole": 0.1, "range_of_the_like_atoms'_initial-state_shifts_from_this_one_eV": [-0.15, 0.15], "correction_for_the_hole's_images_already_included_eV": 2.23}}, {"line": "Si 2p3/2", "atom": "Si4", "which_is": "surface Si bonded to 3 O, and to N of the species", "atoms_like_it_with_itself": 1, "bond_lengths_ang": {"O": [1.62, 1.62, 1.62], "species N": [1.71]}, "height_over_the_clean_face's_outermost_heavy_atom_ang": -1.4, "binding_energy_eV": {"r²SCAN": 108.25, "HSE06": 108.29, "PBEsol": 108.04}, "shifts": [{"from": "the substrate's own line", "eV": {"r²SCAN": -0.39, "HSE06": -0.4, "PBEsol": -0.36}, "initial-state_part_in_r²SCAN_eV": -0.18, "final-state_part_in_r²SCAN_eV": -0.21}], "in_r²SCAN": {"bader_charge_without_and_with_the_hole_e": [3.2, 3.41], "correction_for_the_hole's_images_already_included_eV": 2.02}}], "agreement_of_the_functionals": {"shifts_whose_sign_they_agree_on": 2, "shifts_whose_sign_they_disagree_on": 0, "other_shifts_within_0.1_eV_of_zero_in_one_or_more": 2, "their_mean_span": "0.05 eV, or 13% of the shifts' mean size"}, "clean_face's_top_atoms'_binding_energies_in_r²SCAN_eV": ["Si bonded to 4 O, 1.4 Å deep: 108.74", "Si bonded to 4 O, 1.8 Å deep: 108.64", "Si bonded to 4 O, 2.3 Å deep: 108.73", "Si bonded to 4 O, 2.9 Å deep: 108.63"], "structure": {"about": "In Å, with z along the outward normal. The atoms with lines are numbered, and the rest of the species and the slab's nearest atoms follow.", "cell_ang": [[12.857, 0.0, 0.0], [-2.052, 12.692, 0.0], [0.0, 0.0, 23.0]], "atoms": ["N1 0.00 0.00 0.00", "C2 -0.81 0.37 1.06", "C3 -1.08 1.72 1.35", "Si4 0.27 0.86 -1.45", "C -1.94 2.06 2.38", "C -2.55 1.08 3.16", "C -2.27 -0.26 2.90", "C -1.41 -0.62 1.86", "H 0.17 -1.00 -0.04", "H -0.59 2.50 0.77", "H -2.13 3.10 2.59", "H -3.22 1.35 3.96", "H -2.73 -1.04 3.50", "H -1.20 -1.66 1.66", "O 0.51 -0.26 -2.60", "O -1.05 1.72 -1.82", "O 1.53 1.88 -1.37", "H -3.05 -0.39 0.35", "O 0.40 -3.29 -0.35", "H -3.32 2.61 0.32", "H 1.31 -3.30 -0.02", "Si -2.24 1.67 -2.91", "Si 1.50 -1.49 -2.94", "Si 2.58 2.64 -2.32", "O 2.66 -1.48 -1.81", "O -3.84 3.36 0.00", "O -3.61 -0.08 -0.37", "O 2.10 2.42 -3.85", "Si 0.17 -3.95 -1.82", "O 0.69 -2.89 -2.95"]}, "run_times": ["the ground state of a slab in VASP, in PBEsol and then r²SCAN and then HSE06, with its answer to a field (123 atoms): 1,339 s on 16 vCPUs (AMD EPYC).", "a core hole of a slab in VASP, in PBEsol and then r²SCAN and then HSE06, 4 runs (123 atoms): 694 to 812 s each on 16 vCPUs (AMD EPYC, Intel Xeon)."]}